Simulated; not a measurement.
{"formula": "TlMgTiCl6", "space_group": "Cc", "property": "electric field gradients and quadrupole couplings", "method": {"name": "r²SCAN+U+rVV10 (U = 1.4 eV on Ti)", "program": "dft", "known_error": "In our tests on 74 crystals, none a known magnet or with a U, 83 quadrupole couplings lay typically 10% from the measured ones, but small ones can be far off, and in four salts with nearly degenerate d orbitals Fe's Mössbauer splittings were mostly 1.6 to 3 times too large."}, "notes": ["The gradients are for atoms at rest. Vzz is the tensor's principal value of largest size. A coupling is the size of eQVzz/h, for the isotope's tabulated quadrupole moment Q (Stone, IAEA, INDC(NDS)-0833, 2021). A site's number counts its element's sites in the structure's order.", "Spin–orbit coupling is left out, which can move the gradients at and beside Tl. In our tests it moved some heavy elements' by next to nothing, and Bi's in Bi₂Se₃ by over half.", "We haven't compared a gradient at Tl with measurement, so the known error doesn't cover it.", "The gradients are those of the magnetic state, whose order, uneven filling of the orbitals or slight distortion can give a site a gradient or an asymmetry that the structure's symmetry forbids. Where it makes a site's atoms differ, the largest is given. An NQR line leaves out the hyperfine field of that order, which would split it.", "The remaining notes are on the crystal's structure and ground state.", "The crystal's structure is within 0.1 Å of space group P-31c.", "In our tests on five chlorides and bromides, the gap in r²SCAN with a U was up to 1.5 eV too narrow.", "r²SCAN+U+rVV10 can choose the wrong magnetic order, or give one to a crystal that really has none.", "A U can give moments to a compound with one d electron that really has none, as it does the metal SrVO₃, and VO₂, whose ions really pair.", "With a U, an order of the d orbitals can distort a crystal far more than it really does."], "caution": "Some of these results are doubtful; see the notes after them.", "structure": {"cell": {"a": 6.427, "b": 11.132, "c": 13.768, "beta": 90.06}, "sites": [["Tl", "4a", 0, 0.0003, 0], ["Mg", "4a", 0.0058, 0.3348, 0.75], ["Ti", "4a", 0.0021, 0.3328, 0.25], ["Cl", "4a", 0.1266, 0.4973, 0.1463], ["Cl", "4a", 0.1844, 0.1873, 0.1491], ["Cl", "4a", 0.1941, 0.1845, 0.6484], ["Cl", "4a", 0.3124, 0.3143, 0.3512], ["Cl", "4a", 0.3183, 0.3115, 0.8538], ["Cl", "4a", 0.3745, 0.0047, 0.8513]], "relaxed_in": "r²SCAN+U+rVV10 (U = 1.4 eV on Ti)", "starting_structure": "a calculated one from the Alexandria database"}, "values": {"sites": {"Tl": {"Vzz_1e21_V_per_m2": -5.18, "asymmetry": 0.11}, "Mg": {"Vzz_1e21_V_per_m2": 0.106, "asymmetry": 0.79, "isotope": "25Mg", "quadrupole_coupling_size_MHz": 0.511, "highest_NQR_line_MHz": 0.14}, "Ti": {"Vzz_1e21_V_per_m2": 8.82, "asymmetry": 0.39, "isotope": "49Ti", "quadrupole_coupling_size_MHz": 52.7, "highest_NQR_line_MHz": 11.1}, "Cl1": {"Vzz_1e21_V_per_m2": -6.74, "asymmetry": 0.72, "Vzz_axis": "at 87° to its shortest bond (to Ti)", "isotope": "35Cl", "quadrupole_coupling_size_MHz": 13.3, "highest_NQR_line_MHz": 7.21}, "Cl2": {"Vzz_1e21_V_per_m2": -6.68, "asymmetry": 0.82, "Vzz_axis": "at 89° to its shortest bond (to Ti)", "isotope": "35Cl", "quadrupole_coupling_size_MHz": 13.2, "highest_NQR_line_MHz": 7.3}, "Cl3": {"Vzz_1e21_V_per_m2": 5.71, "asymmetry": 0.98, "isotope": "35Cl", "quadrupole_coupling_size_MHz": 11.3, "highest_NQR_line_MHz": 6.48}, "Cl4": {"Vzz_1e21_V_per_m2": -6.79, "asymmetry": 0.79, "Vzz_axis": "at 89° to its shortest bond (to Ti)", "isotope": "35Cl", "quadrupole_coupling_size_MHz": 13.4, "highest_NQR_line_MHz": 7.37}, "Cl5": {"Vzz_1e21_V_per_m2": -6.6, "asymmetry": 0.74, "Vzz_axis": "at 87° to its shortest bond (to Ti)", "isotope": "35Cl", "quadrupole_coupling_size_MHz": 13.0, "highest_NQR_line_MHz": 7.1}, "Cl6": {"Vzz_1e21_V_per_m2": 5.77, "asymmetry": 0.97, "isotope": "35Cl", "quadrupole_coupling_size_MHz": 11.4, "highest_NQR_line_MHz": 6.53}}}, "ground_state": {"method": "r²SCAN+U+rVV10", "program": "dft", "energy_above_hull_meV_per_atom": 22, "magnetic_order": "ferromagnetic", "kind_of_order_is_decided_in_this_method": false}, "notes_on_the_results": {"notes": ["By Löwdin's projections, Cl1's p orbital along the axis of Vzz holds 1.94 electrons, and the two across it 1.82 each on average; Cl2's p orbital along the axis of Vzz holds 1.93 electrons, and the two across it 1.82 each on average; Cl4's p orbital along the axis of Vzz holds 1.93 electrons, and the two across it 1.82 each on average. These counts move charge from anions to cations, so they compare only between sites with like neighbours, and to about 0.03 electron. In our tests an imbalance of under 0.2 electron followed the gradient poorly.", "Where the asymmetry is near 1, Vzz's sign and axis say little.", "The remaining notes are on the crystal's structure and ground state.", "The crystal's relaxation began in space group P-31c with 18 atoms in the primitive cell, and didn't keep that symmetry.", "The magnetic order is undecided, since the lowest states are too close to rank with confidence.", "The gap depends on the order: in r²SCAN+U+rVV10 and on the same k-points, another state, with opposed spins and no net moment, has a gap that is 0.07 eV wider.", "The electrons with a U may settle in several states, and this is the lowest that a search found in this cell."]}, "run_times": {"this_property": ["r²SCAN+U+rVV10 single point with electric field gradients (18 atoms, 108 k-points, spin-polarised): 31 s on 16 vCPUs (AMD EPYC).", "r²SCAN+U+rVV10 single point (18 atoms, 108 k-points, spin-polarised): 44 s on 16 vCPUs (AMD EPYC).", "Together these used 20 vCPU-minutes."]}}